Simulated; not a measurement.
{"formula": "C18H16Cl2N4Pd", "space_group": "P-1", "property": "spin–orbit splittings at the band edges", "method": {"name": "r²SCAN with spin–orbit coupling", "program": "dft", "known_error": "In our tests on 11 semiconductors with no atom heavier than tellurium, r²SCAN's split-off energies were typically 5% under the measured ones (in Carrier and Wei, arXiv:cond-mat/0403409), while its gaps are usually too narrow, and its spin splittings have had only one test against measurement (Sakano et al., arXiv:1205.3005)."}, "notes": ["The bands, and so the gap, were made self-consistent with spin–orbit coupling, with no atom moved.", "The crystal has an inversion, which with time reversal keeps every level twofold, so no band's spins are split.", "Coordinates of k are in the reciprocal axes of the conventional cell.", "The remaining notes are on the crystal's structure and ground state.", "In a crystal of molecules, the gap in r²SCAN+rVV10 was typically 35 to 45% narrower than by G₀W₀ in our tests."], "structure": {"cell": {"a": 7.019, "b": 7.688, "c": 9.459, "alpha": 106.61, "beta": 99.63, "gamma": 115.42}, "sites": [["N", "2i", 0.1614, 0.8729, 0.8918], ["N", "2i", 0.3161, 0.7833, 0.7231], ["H", "2i", 0.0449, 0.6443, 0.4366], ["H", "2i", 0.1394, 0.9452, 0.6895], ["H", "2i", 0.141, 0.5833, 0.1949], ["H", "2i", 0.1898, 0.2141, 0.5376], ["H", "2i", 0.2625, 0.7545, 0.0515], ["H", "2i", 0.286, 0.1523, 0.2929], ["H", "2i", 0.463, 0.646, 0.8412], ["H", "2i", 0.4743, 0.3434, 0.7925], ["Pd", "1a", 0, 0, 0], ["C", "2i", 0.193, 0.8742, 0.758], ["C", "2i", 0.2129, 0.6768, 0.4418], ["C", "2i", 0.2664, 0.7772, 0.9448], ["C", "2i", 0.2678, 0.6427, 0.3062], ["C", "2i", 0.3646, 0.7215, 0.8412], ["C", "2i", 0.3576, 0.2456, 0.5427], ["C", "2i", 0.3742, 0.7493, 0.5848], ["C", "2i", 0.4104, 0.2118, 0.4059], ["C", "2i", 0.4826, 0.6819, 0.3135], ["Cl", "2i", 0.139, 0.2689, 0.9157]], "relaxed_in": "r²SCAN+rVV10", "starting_structure": "a measured one from the Crystallography Open Database"}, "values": {"r²SCAN_gap_without_the_coupling_eV": 2.76, "r²SCAN_gap_with_the_coupling_eV": 2.73, "valence_top_at": "near k = (0.17, 0.33, −0.67)", "conduction_bottom_at": "Γ", "valence_spin_splitting_meV": 0, "valence_spin_splitting_coefficient_α_eV_Å": 0, "conduction_spin_splitting_meV": 0, "conduction_spin_splitting_coefficient_α_eV_Å": 0}, "ground_state": {"method": "r²SCAN+rVV10", "program": "dft", "energy_above_hull_meV_per_atom": 224, "magnetic_order": "none"}, "notes_on_the_results": {"notes": ["Without the coupling, neither edge is a threefold level that lies clear of the other bands, so no split-off energy is given."]}, "run_times": {"this_property": ["r²SCAN single point, 2 runs (41 atoms): 7 s (36 k-points) and 16 s (100 k-points) on 16 vCPUs (AMD EPYC).", "r²SCAN single point with band energies, 2 runs (41 atoms, 36 k-points): 9 s (bands at 24 k-points) and 15 s (bands at 77 k-points) on 16 vCPUs (AMD EPYC).", "r²SCAN+SOC single point with band energies (41 atoms, 36 k-points, with a search for the band edges over many further k-points): 23 s on 16 vCPUs (AMD EPYC).", "Together these used 19 vCPU-minutes."]}}